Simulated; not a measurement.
{"formula": "CuIn2AsTe2", "space_group": "I-4m2", "property": "Pockels effect", "method": {"name": "r²SCAN perturbation theory for χ⁽²⁾, the Raman tensors and the Born charges, and r²SCAN+rVV10 finite displacements for the vibrations at Γ, in a clamped cell at 0 K and at low optical frequency", "program": "The DFT code, with our own scripts for combining those by Veithen, Gonze and Ghosez's formula", "known_error": "The error of these figures isn't known, since our tests against measurement counted no such run."}, "notes": ["The remaining notes are on the crystal's structure and ground state.", "r²SCAN+rVV10 puts Cu's and Ag's filled d levels too high, so such a compound's gap is typically 0.6 to 1.1 eV too narrow, and can close.", "With spin–orbit coupling a gap in r²SCAN+rVV10 is usually too narrow, so it needn't be nearer the real one than the gap without."], "caution": "Some of these results are doubtful; see the notes after them.", "values": {"largest_r_pm_per_V": null, "largest_n3r_pm_per_V": null, "largest_n3r_over_the_permittivity_along_the_field_pm_per_V": null}, "structure": {"cell": {"a": 4.356, "c": 18.505}, "sites": [["Cu", "2a", 0, 0, 0], ["In", "4e", 0, 0, 0.3309], ["As", "2c", 0, 0.5, 0.25], ["Te", "4f", 0, 0.5, 0.5735]], "relaxed_in": "r²SCAN+rVV10", "starting_structure": "a calculated one, made by putting other elements into a structure from the Materials Project or the Crystallography Open Database and relaxing it with the learned potential PET-OMat"}, "ground_state": {"method": "r²SCAN+rVV10", "program": "dft", "energy_above_hull_meV_per_atom": 2, "magnetic_order": "none"}, "notes_on_the_results": {"notes": ["This run failed a check, so its figures are only in these notes, as calculated, and aren't given as values. In r²SCAN+rVV10 the gap is only 0.13 eV, which is too small for us to rely on a response of third order. In r²SCAN+rVV10 the least direct gap is only 0.13 eV, which is too small for us to rely on a response of third order. In r²SCAN+rVV10 the least direct gap is only 0.13 eV, which is too small for us to rely on the response to a field.", "The electrons' response keeps r²SCAN's own gap, which is about 0.1 eV on its k-mesh, though a mesh can miss the band edges. The cell is clamped, as above its acoustic resonances, so the part that a piezoelectric strain adds is left out.", "r in pm/V, with its electrons' and its ions' parts in brackets, and x, y and z along a, b and c: r₁₃ = −16.1 (−17.6, +1.52), r₅₁ = −15.1 (−17.0, +1.86), and symmetry gives the rest.", "The largest coefficient for any polarisation of the light and direction of the field is 17.8 pm/V, for light polarised at θ = 57° from z and φ = 0° from x, and a field at θ = 51° from z and φ = 0° from x. The clamped permittivity along that field is 16.0.", "Of that coefficient, taken as positive, the electrons give +19.8 pm/V and the ions −1.99. The ions' largest parts come from the vibrations at 163 cm⁻¹ (−1.09 pm/V, with its kinetic energy 53% on Te and 46% on In), 156 cm⁻¹ (−0.45 pm/V, with 51% on Te and 32% on Cu) and 211 cm⁻¹ (−0.40 pm/V, with 67% on As and 33% on In).", "The electrons' refractive index n at low frequency is 3.686 for light polarised across c and 3.756 along it. A field E changes the refractive index n by −n³rE/2.", "The product n³r reaches 909 pm/V, for about the same light and field as r.", "The ratio of n³r to the clamped permittivity along the field reaches 56.6 pm/V, for about the same light and field as r.", "The k-points, the basis and the real-space grids leave an error of up to about 10% of the largest entry of χ⁽²⁾ or of the Raman tensors. That is the program's own bound, whose part from the k-points was 2 to 25 times the true error in our tests. Where copper's 3d shell is filled, it lies too high in r²SCAN, which tends to make the gap far too narrow, so the electrons' response may be several times too large.", "Spin–orbit coupling, which this response leaves out, closes the crystal's calculated gap, and if it closes the real one these values don't hold."]}, "run_times": {"this_property": ["r²SCAN DFPT Raman tensors and χ⁽²⁾ with their ground state (6 atoms, 64 k-points, 2,880-point k-mesh for the field's response in a reduced basis): 4.6 h on 32 vCPUs (AMD EPYC).", "r²SCAN+rVV10 finite-difference Γ-point phonons with their ground state (6 atoms, 243 k-points): 4.0 min on 16 vCPUs (AMD EPYC).", "r²SCAN DFPT permittivity and Born charges with their ground state (6 atoms, 243 k-points, 2,592-point k-mesh for the field's response in a reduced basis): 3.1 min on 16 vCPUs (AMD EPYC).", "Together these used 150 vCPU-hours."]}}